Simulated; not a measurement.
{"formula": "Sc2OsZn", "space_group": "P4/mmm", "property": "Mössbauer parameters", "of": {"nucleus": "189Os"}, "method": {"name": "r²SCAN", "program": "dft", "known_error": "These runs use's own PAW data, which differ from the ground state's."}, "notes": ["The parameters are for atoms at rest. Velocities are for the γ ray of 36.2 keV. The coupling is eQVzz, for the ground level's tabulated quadrupole moment Q of +860 mb (Stone, IAEA, INDC(NDS)-0833, 2021).", "The isomer shift is against a source of ¹⁸⁹Ir, from the density at the nucleus by a straight line that is fitted to the measured shifts of 5 sites. So few sites, none of them in an alloy, make the known error itself unsure, and three of them are complex ions, which we calculated in salts of our own choice. We haven't compared this nucleus's calculated couplings with measured ones.", "Spin–orbit coupling is left out, which can move the gradients at and beside Os. In our tests it moved some heavy elements' by next to nothing, and Bi's in Bi₂Se₃ by over half."], "caution": "The crystal's structure or ground state is in some doubt; see the notes after the results.", "values": {"sites": {"Os": {"isomer_shift_mm_per_s": -1.19, "quadrupole_coupling_mm_per_s": 13.09, "Vzz_1e21_V_per_m2": 18.4, "asymmetry": 0, "Vzz_axis": "along c"}}}, "structure": {"cell": {"a": 3.272, "c": 6.563}, "sites": [["Sc", "2g", 0, 0, 0.2315], ["Os", "1c", 0.5, 0.5, 0], ["Zn", "1d", 0.5, 0.5, 0.5]], "relaxed_in": "r²SCAN", "starting_structure": "a calculated one from the Open Quantum Materials Database"}, "ground_state": {"method": "r²SCAN", "program": "dft", "energy_above_hull_meV_per_atom": 0, "magnetic_order": "none"}, "notes_on_the_results": {"notes": ["By Löwdin's projections in the DFT code, Os's d orbitals hold 7.27 electrons, and dxy + dx²−y² − (dxz + dyz)/2 − dz² is −0.07, with z along the axis of Vzz. These counts move charge from anions to cations, so they compare only between sites with like neighbours, and to about 0.03 electron. A positive imbalance makes Vzz more positive, but uneven p orbitals, which aren't counted, often outweigh it.", "The remaining notes are on the crystal's structure and ground state.", "Learned potentials relaxed some other structures of this formula and put them higher, and DFT didn't calculate them, so one may still be lower."]}, "run_times": {"this_property": ["r²SCAN single point with electric field gradients (4 atoms, 13,824 k-points): 54 s on 4 vCPUs (Intel Xeon).", "r²SCAN single point with electric field gradients on a coarser k-mesh as a check (4 atoms, 5,776 k-points): 40 s on 4 vCPUs (Intel Xeon).", "r²SCAN single point (4 atoms, 2,800 k-points): 27 s on 4 vCPUs (Intel Xeon).", "Together these used 8.1 vCPU-minutes."]}}